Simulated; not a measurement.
{"step": "COH* → OH* + C*", "face": "Al₃Ti(110)", "about": "Part of a network of reactions for the thermal atomic layer deposition of Al3Ti on itself. The slab was cut from the crystal at rev-vdW-DF2's lattice (a = 3.833, c = 8.610 Å), and is 8.1 Å thick, with its lowest 57% of atoms held and Al outermost. In rev-vdW-DF2 it had the lowest surface energy of 23 endings of 9 low-index faces that aren't polar, each in its smallest cell, at chemical potentials midway between those of the film's equilibria with its two neighbouring solids. In rev-vdW-DF2's tests of this slab with Cl, CO and an adatom, a finer k-mesh than the energies' moved an energy of adsorption by up to 0.03 eV (1.9%), a wider cell (where the site was the same) by 0.007 eV (0.5%), and more held layers by 0.07 eV (4.5%), where the percentages are of those energies' mean size.", "method": "Plane-wave PAW DFT in our DFT code. rev-vdW-DF2 made the structures and vibrations, from starts that learned potentials proposed, and r²SCAN+rVV10, optB88-vdW and RPBE are single points on those structures. optB88-vdW is close kin to rev-vdW-DF2, so their agreement shows little, and RPBE has no dispersion, so it binds large fragments too weakly. A star marks what is adsorbed. Each fragment is alone in its cell on a clean face, where a film that grows is crowded and rough. Energies are electronic, with no zero-point energy unless they say so. The slab is Al66Ti18, with its lowest 48 atoms held, in a cell of 1.40 nm² by 22.5 Å, with a dipole correction. Its k-mesh is 2×2 shifted for structures and 3×3 shifted for energies, which are extrapolated from a Gaussian smearing of 0.2 eV. Each energy had a search for lower electronic states. rev-vdW-DF2's also tested for a magnet, and the other methods have spin only where it found one. Wavenumbers are with the slab held still, so by the reduced mass the stretch of a bond to one of its atoms is too low, by up to about half where that atom is much the lighter. Reactants and products are each at their lowest found, and apart, from runs that aren't among those timed here. Atoms count as bonded within 1.22 times the sum of their covalent radii plus 0.1 Å, and hollows of different stacking aren't told apart.", "search": "The learned potential PET-MAD began 18 scans and 40 guesses with the bonds half made, and refined the lowest, which it also tried at 24 other places. Another learned potential climbed from 32 copies of the lowest tops. DFT tried 3 of the lowest paths, and a lower one may exist. Moves between sites and conformers are taken to be faster than the step. One calculator jumped between all these structures, which is the likely cause of any warning on its trajectory's energy.", "known_errors": ["Against 15 barriers of small molecules on Ru, Rh, Ir and NiAl, derived from measurements (three are those of functionals that match molecular beams, one of them RPBE), the mean absolute error was 0.41 eV (46% of the mean size) in rev-vdW-DF2, 0.50 (55%) in r²SCAN+rVV10, 0.35 (39%) in optB88-vdW and 0.16 (18%) in RPBE. On average rev-vdW-DF2 put the 7 from the gas 0.56 eV (77%) too low, the 5 splittings on the surface 0.29 eV (31%) too low and the 3 recombinations 0.28 eV (22%) too high. In rev-vdW-DF2, 29 differences between them of over 0.2 eV (0.87 on average) were 58% off, and 86% had the right sign. So rev-vdW-DF2 missed our pass mark (0.2 eV and 25%, with differences under 50% off and 85% right in sign). RPBE met it. Trends between faces are barely tested. No measured case had a halogen, a precursor or a large ligand, or was on Mo or a silicide.", "A random 162 steps were searched again on PET-MAD alone, about three times as hard and from another seed. In rev-vdW-DF2 its top was over 0.1 eV lower (about 14% of a typical barrier) in 24, and that much higher in 11. Only 10 of the lower ones were converged saddles that lead to the products, and those were at most 0.5 eV lower.", "As a test of the program alone, VASP made r²SCAN+rVV10 single points on the same structures for 1099 steps of smaller fragments without spin. Its barriers differed from our DFT code's by a mean 0.004 eV (0.6% of their mean size), and by at most 0.03."], "outcome": "The top is a saddle that was converged on DFT's forces, with a negative curvature along its mode. DFT relaxations from its two sides gave the structures before and after it. Those could stop at 0.05 eV/Å, so either may be a shelf and no true minimum.", "top_above_the_reactants_eV": {"rev-vdW-DF2": 0.38, "r²SCAN+rVV10": 0.37, "optB88-vdW": 0.33, "RPBE": 0.5, "range": "0.17 eV, 43% of their mean size (0.05 eV without RPBE)"}, "reaction_energy_eV": {"rev-vdW-DF2": -1.27, "r²SCAN+rVV10": -1.44, "optB88-vdW": -1.37, "RPBE": -1.14, "range": "0.30 eV, 23% of their mean size (0.17 eV without RPBE)", "signs": "agree"}, "rates": {"about": "By transition-state theory, at kT/h over the highest in free energy of the top and the two sides, with no tunnelling, diffusion or count of equivalent paths. Where two fragments meet, a constant is per site, and is to be multiplied by both coverages. The adsorbate's atoms vibrate harmonically on a rigid slab, with imaginary modes and those under 50 cm⁻¹ raised to that, which understates the entropy of what is loosely bound.", "°C": [200, 300, 400], "forward": {"rev-vdW-DF2_zero_point_change_to_the_top_eV": -0.03, "rev-vdW-DF2_prefactor_over_the_top_at_300_°C_per_s": "3.1e+12", "log10_rate_constant_per_s": {"rev-vdW-DF2": [8.8, 9.4, 9.9], "r²SCAN+rVV10": [8.8, 9.5, 10.0], "optB88-vdW": [9.3, 9.9, 10.3], "RPBE": [7.5, 8.4, 9.0], "range": [1.8, 1.5, 1.3], "range_without_RPBE": [0.5, 0.5, 0.4]}}, "backward": {"rev-vdW-DF2_zero_point_change_to_the_top_eV": -0.02, "rev-vdW-DF2_prefactor_over_the_top_at_300_°C_per_s": "5.7e+12", "log10_rate_constant_per_s": {"rev-vdW-DF2": [-4.6, -1.6, 0.6], "r²SCAN+rVV10": [-6.4, -3.0, -0.7], "optB88-vdW": [-5.1, -2.0, 0.2], "RPBE": [-4.6, -1.5, 0.6], "range": [1.8, 1.5, 1.3], "range_without_RPBE": [1.8, 1.4, 1.3]}}}, "in_rev-vdW-DF2": {"apart": {"COH*": "C to 2 Al and 1 Ti", "C*": "C to 3 Al and 1 Ti", "OH*": "O to 2 Al"}, "along_the_path": {"before": {"eV_against_the_top_on_the_structures_mesh": -0.27, "parting_C1–O2_Å": 1.47, "bonded": "C to 3 Al and 1 Ti; O to 1 Al"}, "top": {"eV_against_the_top_on_the_structures_mesh": 0.0, "parting_C1–O2_Å": 1.87, "bonded": "C to 3 Al and 1 Ti; O to 1 Al"}, "after": {"eV_against_the_top_on_the_structures_mesh": -2.06, "parting_C1–O2_Å": 3.02, "bonded": "C to 3 Al and 1 Ti; O to 2 Al"}}, "at_the_top": {"bonds_to_the_slab_Å": {"C1–Ti(s)": [1.99], "C1–Al(s)": [2.0, 2.02, 2.21], "O2–Al(s)": [1.87]}, "own_bonds_Å": {"O2–H3": 0.98}, "bader_charge_e": -2.49, "bader_charges_e": {"C1": -1.88, "O2": -1.15, "H3": 0.54}, "work_function_eV": {"clean": 4.3, "with_it": 4.25}, "d_band_centre_of_the_bonded_atoms_when_clean_eV": 1.23, "largest_move_of_a_slab_atom_Å": 0.22, "wavenumbers_cm-1": "348i 146 355 435 447 526 668 744 3566", "structure_Å": "C1 0.00 0.00 0.13; O2 -0.05 1.06 1.67; H3 -0.93 0.92 2.08; Ti(s) 1.39 0.17 -1.27; Al(s) -1.47 0.16 -1.24; Al(s) 0.03 -2.00 0.12; Al(s) 0.04 2.20 0.20"}}, "notes_on_the_results": {"doubts": ["The minimum just after the top lies 0.39 eV below the products apart, so the way back from there is that much higher."]}, "run_times": ["a search for a fragment's poses with the learned potential PET-MAD (87 atoms): 161 s on 16 vCPUs (AMD EPYC).", "a search for a step's saddles with the learned potential PET-MAD (87 atoms): 858 s on 16 vCPUs (AMD EPYC).", "rev-vdW-DF2 search for a saddle and its ends in our DFT code, with the learned potential PET-MAD choosing the steps (87 atoms): 603 s on 16 vCPUs (AMD EPYC).", "rev-vdW-DF2 relaxation of a slab in our DFT code (84 atoms): 22 s on 16 vCPUs (AMD EPYC).", "rev-vdW-DF2 single point on a slab in our DFT code, with a search for lower electronic states, 3 runs (84 to 87 atoms): 23 to 780 s each on 16 vCPUs (AMD EPYC, Intel Xeon).", "r²SCAN+rVV10 single point on a slab in our DFT code, with a search for lower electronic states, 2 runs (84 to 87 atoms): 110 to 176 s each on 16 vCPUs (AMD EPYC, Intel Xeon).", "optB88-vdW single point on a slab in our DFT code, with a search for lower electronic states, 2 runs (84 to 87 atoms): 32 to 43 s each on 16 vCPUs (AMD EPYC).", "RPBE single point on a slab in our DFT code, with a search for lower electronic states, 2 runs (84 to 87 atoms): 23 to 31 s each on 16 vCPUs (AMD EPYC).", "searches for saddles and their ends with a learned potential, and not DFT (87 atoms): 6 s on one shared H100.", "rev-vdW-DF2 force constants of an adsorbate by finite differences in our DFT code (87 atoms): 564 s on 16 vCPUs (Intel Xeon)."]}